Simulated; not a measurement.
{"property": "adsorption energy", "adsorbate": "N", "adsorbate_name": "nitrogen atom", "adsorbate_formula": "N", "surface": "bare tetragonal SrTiO₃(001), SrO-ended", "series": ["Adsorption of single atoms on bare tetragonal SrTiO₃(001), SrO-ended, changing the element", "Adsorption of NHx on bare tetragonal SrTiO₃(001), SrO-ended, changing the number of H", "Adsorption of N on bare TiO₂ and SrTiO₃, changing the form and face"], "definition": "The energy of the slab with one adsorbate, less those of the relaxed clean slab and the free adsorbate, so that a negative one means binding. It has no zero-point, thermal or spin–orbit term.", "method": "Plane-wave PAW DFT, with a dipole correction and Gaussian smearing of 0.01 eV, extrapolated to none. r²SCAN+rVV10 relaxed the slabs at a cutoff of 570 eV with a shifted 2×2 mesh. rev-vdW-DF2, RPBE-D3, HSE06-D3 and ωB97M-V are self-consistent single points on those structures, at 510 eV (570 for ωB97M-V). D3 is the dftd3 library's, with zero damping for RPBE and Becke–Johnson damping for HSE06. The free adsorbate is in a box, at Γ. The DFT code's cutoffs are the middle of a smooth edge, and its single points have its search for lower electronic states. Its runs with the adsorbate are spin-polarised, with the total moment held.", "slab": "The slab was cut from the bulk crystal, with 5 planes, of which the lowest 2 are held. Its back is bare and relaxed. Its cell has 24 Sr, 56 O and 16 Ti, and one adsorbate on one side, which is 0.83 per nm².", "search": "The learned potential PET-MAD with D3 proposed poses from 64 starts and 8 further moves. DFT took a few steps in 10 trials, starting with 1 or 3 unpaired electrons, and went on to relax 2. The search didn't look for reactions with the surface or for sites beneath it, which may lie lower. Starts were put in contact, so a barrier may lie between the gas and a structure here.", "known_errors": "Against 25 measured energies of small molecules on bare MgO, TiO₂ and ZnO, r²SCAN+rVV10 passed our check. It missed them by 0.12 eV on average (20% of their mean), always binding too strongly, and changes between like cases by 0.08 eV (23%). The other methods' errors in the energies were 9% in rev-vdW-DF2, 17% in RPBE-D3, 24% in HSE06-D3 and 19% in ωB97M-V. None of those adsorbates was a radical or a reactive fragment, so this case counts as unchecked. In 76 adsorptions of molecules on silicon and, less often, its oxide and nitride, mostly weak ones, the mean differences from our values corrected to CCSD(T) were 8% (0.05 eV) for r²SCAN+rVV10, 10% for rev-vdW-DF2, 12% for ωB97M-V, 15% for RPBE-D3 and 17% for HSE06-D3. In 70 random cases, two searches that were at least as thorough as this one differed by over 0.05 eV in five (by up to 1.2 eV, or about 50%), and in a sixth only one of them found a minimum with the molecule whole. So a lower structure is missed in a few per cent or more. In 25 cases, 1.3 to 2 times the area moved the energy by 0.02 eV on average (1%), and 0.19 at most. In 27 cases on nine crystalline faces, a slab half as thick again moved it by 0.01 eV on average (1%) and 0.08 at most, but on rutile TiO₂(110) the thickness moved it by up to 0.3 eV (12%).", "notes": ["This slab is the plain cut of the crystal's low-temperature form, and leaves out any reconstruction of the real face."], "adsorption_energy_eV": {"r²SCAN+rVV10": -2.21, "rev-vdW-DF2": -2.58, "RPBE-D3": -2.46, "HSE06-D3": -2.32, "ωB97M-V": -2.12}, "the_same_from_half_of_N2_eV": {"r²SCAN+rVV10": 2.59, "rev-vdW-DF2": 2.58, "RPBE-D3": 2.6, "HSE06-D3": 2.59, "ωB97M-V": 2.89}, "in_r²SCAN+rVV10": {"geometry": {"about": "A bond here is a distance within 0.4 Å of the sum of two covalent radii, or 0.3 Å with H.", "binding": "It is bonded to 1 O, 4 Sr and 1 Ti of the surface. Within the slab 1 Ti–O and 2 Sr–O bonds opened.", "bonds_to_the_surface": {"adsorbate N to surface Ti (which had bonds to 6 O)": {"ang": [2.23], "bond_index_ICOBI": [0.49]}, "adsorbate N to surface O (which had bonds to 4 Sr and 1 Ti)": {"ang": [1.35], "bond_index_ICOBI": [1.37]}, "adsorbate N to surface Sr (which had bonds to 8 O)": {"ang": [2.68, 2.69, 2.94, 2.99], "bond_index_ICOBI": [0.12, 0.12, 0.05, 0.04]}}, "height_of_its_lowest_N_over_the_outermost_O_and_Sr_ang": 0.25, "largest_move_in_the_slab_but_for_H_ang": {"O": 1.36}, "shortest_distance_to_its_periodic_images_ang": 11.0}, "parts_of_the_energy_eV": {"straining_the_slab": 2.48, "joining_the_two_in_those_shapes": -4.69}, "rVV10's_term_within_the_whole_eV": -0.07, "bader_charges_e": {"net_on_the_adsorbate's_atoms": -0.68, "at_its_closest_bonds_before_and_after": {"surface Ti (which had bonds to 6 O)": [2.32, 2.28], "surface O (which had bonds to 4 Sr and 1 Ti)": [-1.39, -0.8], "surface Sr (which had bonds to 8 O)": [1.61, 1.61]}}, "shift_of_the_vacuum_level_on_adsorption_eV": 0.42, "moments_muB": {"free_adsorbate": 3.0, "clean_slab": 0.0, "slab_with_the_adsorbate": 1.0, "of_which_on_the_adsorbate_by_hirshfeld": 0.54, "largest_on_an_atom_of_the_slab": {"O": 0.31}}, "vibrations": {"about": "Harmonic and unscaled. The slab is fixed but for atoms bonded to the adsorbate (unless 6.5 or more times as heavy as their partner), so some modes are partly the slab's. The zero-point change is with all of it fixed. The adsorbed list has only modes with over 12% of their kinetic energy on the adsorbate. Modes against the surface are rough, and those under 100 cm⁻¹ aren't listed.", "adsorbed_per_cm": [1102], "change_of_zero_point_energy_on_adsorption_eV": 0.09}, "structure": {"about": "In Å, from the slab's nearest atom, with z along the outward normal.", "cell_ang": [[11.005, 0.0, 0.0], [0.0, 11.005, 0.0], [0.0, 0.0, 25.0]], "adsorbate": ["N -0.78 -0.74 -0.83"], "nearest_atoms_of_the_slab": ["O 0.00 0.00 0.00", "Ti -0.62 -0.60 -3.05", "Sr -3.43 -0.62 -1.21", "Sr -0.65 -3.40 -1.20", "O -2.05 -1.89 -2.95", "O 0.68 -2.03 -2.93", "O -1.92 0.84 -2.96", "Sr -0.58 2.17 -1.17", "O 0.80 0.70 -2.86", "Sr 2.19 -0.57 -1.16", "O -3.42 -3.40 -1.07"]}}, "orbital_levels_from_the_vacuum_eV": {"about": "A thin slab's edges differ from a thick crystal's, and may be those of either face. An empty level within 1.2 eV of the vacuum is left out.", "r²SCAN+rVV10": {"clean_slab_over_the_whole_zone": {"highest_filled": -4.12, "lowest_empty": -1.72}, "free_adsorbate": {"highest_filled": -8.85, "lowest_empty": -3.11}, "clean_slab_on_the_mesh": {"highest_filled": -4.13, "lowest_empty": -1.39}, "with_the_adsorbate_on_the_mesh": {"highest_filled": -2.55, "lowest_empty": -1.83, "shares_of_those_on_the_adsorbate": [0.45, 0.17]}}, "HSE06": {"clean_slab_over_the_whole_zone": {"highest_filled": -4.76, "lowest_empty": -1.23}, "free_adsorbate": {"highest_filled": -9.79, "lowest_empty": -2.74}, "with_the_adsorbate_on_the_mesh": {"highest_filled": -3.18, "lowest_empty": -1.34, "shares_of_those_on_the_adsorbate": [0.47, 0.06]}}}, "runs_below": "They are those on the slab with its adsorbate, and any that ran out of memory. The references' had like inputs, and are left out with their warnings. The first steps were stopped after six on purpose, which the DFT code can call a failure.", "run_times": ["search for poses with the learned potential PET-MAD-S 1.6.0 and D3 (97 atoms): 537 s on 16 vCPUs (Intel Xeon).", "r²SCAN+rVV10 first steps from several poses in the DFT code, 3 runs (97 atoms): 616 to 2,033 s each on 8 vCPUs (AMD EPYC).", "r²SCAN+rVV10 relaxation, 2 runs (97 atoms): 1,027 to 1,040 s each on 8 vCPUs (AMD EPYC, Intel Xeon).", "run in the DFT code that needed more memory: 394 s on 8 vCPUs (AMD EPYC).", "r²SCAN+rVV10 forces at displaced structures, for vibrations, in the DFT code (97 atoms): 2,865 s on 16 vCPUs (AMD EPYC).", "r²SCAN+rVV10 single point (97 atoms): 524 s on 16 vCPUs (AMD EPYC).", "rev-vdW-DF2 and RPBE single points (97 atoms): 608 s on 16 vCPUs (AMD EPYC).", "run in the DFT code that needed more memory, 2 runs: 2,863 to 4,344 s each on 16 vCPUs (Intel Xeon).", "HSE06 single point (97 atoms): 3,314 s on 32 vCPUs (Intel Xeon).", "ωB97M-V single point (97 atoms): 10,251 s on 32 vCPUs (Intel Xeon)."]}